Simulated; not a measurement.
{"series": "Crystals of M(C11H13N2O)(Me)2 (C11H13N2O is CC([O-])=CC(C)=NCc1ccccn1; Me is [CH3-])", "what_changes": "the metal M, or the crystal's form", "about": "These values are gathered from the members' own records, and the series may have further members that aren't given here. A pair of members is compared in the methods that have both. The methods disagree on it if two put it in opposite orders, each by more than any stated margin, and it's otherwise too close to tell if one is within that margin. Signs are counted likewise. A percentage is null where the mean size is within the margin. Agreement between methods doesn't show that they're right.", "quantities": [{"quantity": "the static energy of sublimation, in kJ/mol", "methods_and_checks": ["Plane-wave PAW DFT in VASP 6.6.1, at 520 eV, without spin–orbit coupling. rev-vdW-DF2 relaxed the crystal, with its cell and in its starting symmetry unless a mode at Γ proved clearly unstable, and the free molecule. r²SCAN-D4, r²SCAN+rVV10 and, in all but the dearest crystals, PBE0-D4 are single points on those structures. The compound is taken to stay this crystal and to evaporate whole: melting, other crystal forms, the loss of a ligand and decomposition weren't calculated, so a value doesn't show that it can be sublimed. In a check against measurements, rev-vdW-DF2 met our marks for enthalpies and temperatures, but missed our mark for changes between like compounds. They're mostly halides, carbonyls, cyclopentadienyls and β-diketonates, with no amide or alkoxide. Some vibrations, single points and gases' shapes were redone after its first scores. On 69 measured crystals the enthalpy's mean error was 13% in rev-vdW-DF2, 13% in r²SCAN-D4, 19% in r²SCAN+rVV10 and 11% in PBE0-D4, with biases of +8%, +3%, +17% and +3%. Part of that is the measurements', as two of one compound differ by 13% on average, in the 39 that have several. In rev-vdW-DF2 the change between 92 like pairs was off by 14 kJ/mol (81% of its mean size), with the right sign in 40 of the 53 changes of 10 kJ/mol or more. On 29, the kelvins at which a measured pressure is reached were off by 8%, 12%, 8% and 12%, in that order of methods, and the pressures by a mean 1.0, 1.6, 1.0 and 1.7 powers of ten. For the 16 metal-organics, hypothetical packings included, log10 of the calculated pressure over the measured one averaged +1.2, +1.9, +0.1 and +2.4, and 9 M(acac)3's entropies of sublimation were 12 to 20% too high, which r²SCAN+rVV10's high enthalpies offset. Hypothetical packings were off by 24% in 25 enthalpies and 15% in 6 temperatures, in rev-vdW-DF2. The worst temperature, ZrBr4's, was off by -44%."], "members": [{"member": "Al(C11H13N2O)(Me)2 in Pnma, COD 7035366", "rev-vdW-DF2": 120.0, "r²SCAN-D4": 113.4, "r²SCAN+rVV10": 123.8, "PBE0-D4": 110.1}, {"member": "Ga(C11H13N2O)(Me)2 in Pnma, hypothetical, packed as its analogue in COD 7035366", "rev-vdW-DF2": 111.1, "r²SCAN-D4": 106.9, "r²SCAN+rVV10": 115.4, "PBE0-D4": 106.6}], "agreement": {"margin": 2.0, "all methods": {"on_each_member's_sign": {"agree": 2, "disagree": 0}, "on_each_pair's_order": {"agree": 1, "disagree": 0}}, "r²SCAN-D4 against rev-vdW-DF2": {"on_each_member's_sign": {"agree": 2, "disagree": 0}, "on_each_pair's_order": {"agree": 1, "disagree": 0}, "mean_difference": -5.4, "mean_absolute_difference_as_percent_of_the_mean_size": 4.7, "mean_absolute_difference_in_changes_between_members_as_percent_of_their_mean_size": 27.0}, "r²SCAN+rVV10 against rev-vdW-DF2": {"on_each_member's_sign": {"agree": 2, "disagree": 0}, "on_each_pair's_order": {"agree": 1, "disagree": 0}, "mean_difference": 4.05, "mean_absolute_difference_as_percent_of_the_mean_size": 3.5, "mean_absolute_difference_in_changes_between_members_as_percent_of_their_mean_size": 5.6}, "PBE0-D4 against rev-vdW-DF2": {"on_each_member's_sign": {"agree": 2, "disagree": 0}, "on_each_pair's_order": {"agree": 1, "disagree": 0}, "mean_difference": -7.2, "mean_absolute_difference_as_percent_of_the_mean_size": 6.2, "mean_absolute_difference_in_changes_between_members_as_percent_of_their_mean_size": 60.7}}}]}